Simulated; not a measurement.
{"formula": "Li7Co5O12", "space_group": "P-1", "property": "magnetocrystalline anisotropy and orbital moments", "method": {"name": "r²SCAN with spin–orbit coupling, by second variation with a local stand-in for r²SCAN's exchange–correlation kernel in the spins' response", "program": "dft", "known_error": "Our tests hardly cover such a crystal, and so don't give its error."}, "notes": ["Orbital moments are means over a site's atoms, within atomic spheres, in second variation, and positive where parallel to the atom's spin.", "The finest k-mesh has 768 points, with 112 empty bands and a smearing of 0.05 eV.", "The remaining notes are on the crystal's structure and ground state.", "The crystal's structure is within 0.1 Å of space group C2/m.", "In our tests on oxides, the gap in r²SCAN with a U missed measured ones by 0.5 eV on average, and was about as often too wide as too narrow.", "r²SCAN+U can choose the wrong magnetic order, or give one to a crystal that really has none.", "With a U, an order of the d orbitals can distort a crystal far more than it really does."], "caution": "Some of these results are doubtful; see the notes after them.", "structure": {"cell": {"a": 4.854, "b": 4.854, "c": 9.488, "alpha": 80.06, "beta": 85.26, "gamma": 60.23}, "sites": [["Li", "1a", 0, 0, 0], ["Li", "2i", 0.0016, 0.7545, 0.7498], ["Li", "2i", 0.3289, 0.0818, 0.7498], ["Li", "2i", 0.3308, 0.586, 0.2494], ["Co", "1g", 0, 0.5, 0.5], ["Co", "2i", 0.3297, 0.3297, 0], ["Co", "2i", 0.3338, 0.8331, 0.4999], ["O", "2i", 0.0012, 0.1288, 0.6106], ["O", "2i", 0.0073, 0.3929, 0.8877], ["O", "2i", 0.3322, 0.2045, 0.3909], ["O", "2i", 0.3349, 0.4622, 0.6091], ["O", "2i", 0.3555, 0.9698, 0.1123], ["O", "2i", 0.3583, 0.6786, 0.8892]], "relaxed_in": "r²SCAN+U (U = 2.3 eV on Co)", "starting_structure": "a calculated one from the Materials Project"}, "values": {"anisotropy_constant_MJ_per_m3": 0.41, "anisotropy_energy_meV_per_magnetic_atom": 0.24, "easy_axis": "[1 −0.89 −0.33]", "hard_axis": "[−0.79 1 −0.64]", "direction_is_clear_of_the_known_error": null, "orbital_moments_μB": {"spins along [1 −0.89 −0.33]": {"Co2": -0.006, "O2": 0.005, "O5": 0.005}, "spins along [110]": {"Co2": 0.045, "O2": 0.001, "O5": 0.001}}}, "ground_state": {"method": "r²SCAN+U", "program": "dft", "energy_above_hull_meV_per_atom": 0, "magnetic_order": "antiferromagnetic"}, "notes_on_the_results": {"notes": ["In the calculated order, spins are opposed in all of the Co2–Co2 pairs at 2.78 Å and in all at 2.86 Å. An element's sites are numbered as they come in the structure. The real crystal's pattern can be another.", "These values may be far off, even in sign, since it is an insulator whose Co has 3 of one spin's d orbitals, and 2 of the other's, over 80% full.", "Spin–orbit coupling is added to the collinear state by second variation. In r²SCAN the spin moments within atomic spheres are Co2 ±0.77, O2 ±0.11, O5 ±0.11 μB. This calculation leaves out the U, so its moments and gap differ from the ground state's. Without spin–orbit coupling, and on a rough k-mesh, the gap is about 0.2 eV.", "The easiest direction comes out as [1 −0.89 −0.33]. Spins along [110] cost 0.242 meV per magnetic atom more, and along [−0.79 1 −0.64], the hardest, 0.326. The barrier between the first two is K = 0.41 MJ/m³. In our tests on insulators semilocal functionals have missed by as much as this K, so which direction is easiest is in some doubt.", "In meV per magnetic atom, the energy along [110] less that along [1 −0.89 −0.33] is made of +0.249 from spin–orbit coupling in second variation and −0.007 from the dipolar fields of every atom's moment, an anion's too (without a sample's shape). Half the change in each element's spin–orbit energy is Li +0.000, Co +0.225, O +0.006. That splits what two elements cause together equally between them, and would add up to the first part if second order were exact.", "The DFT code's own check of how the spins respond is poor here, so second variation may be far off a self-consistent result.", "The anisotropy is for 0 K, and includes the dipolar energy. We haven't tested the orbital moments against measurements. The anisotropy belongs to the distorted crystal, and can be quite different in space group C2/m, with which the relaxation began.", "The remaining notes are on the crystal's structure and ground state.", "The crystal's relaxation began in space group C2/m with 24 atoms in the primitive cell, and didn't keep that symmetry."]}, "run_times": {"this_property": ["r²SCAN single point with force-theorem magnetic anisotropy, 3 runs (24 atoms, spin-polarised): from 2.6 min (60 k-points) to 16 min (96 k-points, 768-point k-mesh for the non-self-consistent bands) on 16 vCPUs (Intel Xeon), summing to 22 min.", "pymatgen, Ewald sums of magnetic dipoles: 2 s on 4 vCPUs (AMD EPYC).", "Together these used 5.8 vCPU-hours."]}}